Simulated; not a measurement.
{"formula": "TmIr", "space_group": "Pm-3m", "property": "Bader charges", "method": {"name": "r²SCAN, with Bader's analysis of the density", "program": "our DFT code", "known_error": "In our tests on ten compounds of lanthanides with 4f in the core, our DFT code's charge on the lanthanide was 0.03 to 0.08 e higher than VASP's, and no other element's differed by more."}, "notes": ["A Bader charge is not an oxidation state: in a salt it's usually smaller, and in an alloy it also counts how the atoms share the space.", "Our own script averages the atoms' charges, and gives any maximum of the density on a bond between two like atoms of a non-metal or metalloid to those atoms.", "Electrons between the atoms, as in an electride, count as an atom's unless the density has a maximum there.", "The values leave out spin–orbit coupling.", "The remaining notes are on the crystal's structure and ground state.", "Tm is calculated as trivalent, with its 4f electrons held in the core, so their moment and levels are left out. Its PAW file is pslibrary's, regenerated with an added f projector that was set by agreement with VASP.", "The ground state's values with spin–orbit coupling are our DFT code's without it, plus the changes that VASP finds in r²SCAN, since our DFT code can't add it with our PAW files that hold 4f electrons in the core."], "caution": "The crystal's structure or ground state is in some doubt; see the notes after the results.", "values": {"mean_charges_e": {"Tm": 1.61, "Ir": -1.61}, "mean_basin_volumes_Å3": {"Tm": 13.4, "Ir": 24.3}}, "structure": {"cell": {"a": 3.353}, "sites": [["Tm", "1a", 0, 0, 0], ["Ir", "1b", 0.5, 0.5, 0.5]], "relaxed_in": "r²SCAN", "starting_structure": "a measured one from the Crystallography Open Database"}, "ground_state": {"method": "r²SCAN", "program": "our DFT code", "energy_above_hull_meV_per_atom": 0, "magnetic_order_without_4f_moments": "ferromagnetic", "kind_of_order_is_decided_in_this_method": false}, "notes_on_the_results": {"notes": ["The remaining notes are on the crystal's structure and ground state.", "The magnetic order is undecided, since the lowest states are too close to rank with confidence. DFT often gives a metal weak moments, outside its 4f shells, that the real one lacks, so this one's may not be real."]}, "run_times": {"this_property": ["Our DFT code, r²SCAN single point with Bader charges (2 atoms, 5,488 k-points, spin-polarised): 22 s on 4 vCPUs (AMD EPYC)."]}}